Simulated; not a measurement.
{"series": "A film of tetragonal (P4mm) BaTiO₃ (001), 17 cation planes thick, at the polar bulk's lattice, between Al(001) electrodes", "what_changes": "the film's endings", "about": "These values are gathered from the members' own records, and the series may have further members that aren't given here. A pair of members is compared in the methods that have both. The methods disagree on it if two put it in opposite orders, each by more than any stated margin, and it's otherwise too close to tell if one is within that margin. Signs are counted likewise. A percentage is null where the mean size is within the margin. Agreement between methods doesn't show that they're right.", "quantities": [{"quantity": "the upward polarisation in the film's middle, as a share of the bulk's at the same strain, after relaxing from the upward state", "methods_and_checks": ["Each is a shorted, periodic stack at 0 K, relaxed in r²SCAN+rVV10 in VASP from one domain, with interfaces that the learned potential PET-MAD proposed. The other methods are single points on that structure. The electrodes are strained onto the film, by amounts and in cells that can differ between members. An alloy is one ordered arrangement. A stack with an electrode of pure Fe, Co or Ni has collinear spin, and any other has no spin, even if it's magnetic. The barriers' changes on switching also miss our mark. Eight are a mean of 0.7 eV (130%) from measured ones, which is worse than guessing no change. SrRuO₃'s screening length on BaTiO₃ is 2.1 and 3.4 times two measured ones. An electrode twice as thick moved two stacks' changes by 0.05 eV (14 and 10%). Faces of nearly the same energy can have very different barriers, and the search can miss a lower one. Between HfO₂, Hf₀.₅Zr₀.₅O₂ and ZrO₂ on one electrode, beyond the usual shift between those films, 30% of the barriers differed by over 0.25 eV (14% of their mean), and the worst by 2.5 eV, which can reverse the change on switching. So such a difference may come from the face that was found, and not from the film or electrode."], "members": [{"member": "ending in BaO", "note": "Polarised upwards: Its polar displacements reverse part of the way across, and point inwards on both sides, so its polarisation and field are only means over two opposed domains. It has doubts on a distorted electrode and a rough line-up. ", "r²SCAN+rVV10": 0.03}, {"member": "ending in TiO₂", "note": "It has doubts on the k-mesh. ", "r²SCAN+rVV10": 0.81}]}]}